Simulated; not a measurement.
{"formula": "C18H10Cl4N2", "space_group": "P-1", "property": "band gap", "method": {"name": "HSE06, without phonons or spin–orbit coupling, but for the values that name the coupling", "program": "dft", "known_error": ""}, "notes": ["Coordinates of k are in the reciprocal axes of the conventional cell."], "structure": {"cell": {"a": 4.866, "b": 12.521, "c": 13.035, "alpha": 84.37, "beta": 88.43, "gamma": 83.02}, "sites": [["C", "2i", 0.0111, 0.3493, 0.4056], ["C", "2i", 0.0186, 0.9426, 0.6244], ["C", "2i", 0.0696, 0.2462, 0.3689], ["C", "2i", 0.0815, 0.8393, 0.5888], ["C", "2i", 0.1845, 0.039, 0.3021], ["C", "2i", 0.1887, 0.6327, 0.5196], ["C", "2i", 0.2449, 0.0721, 0.0338], ["C", "2i", 0.2755, 0.2249, 0.2927], ["C", "2i", 0.2812, 0.2714, 0.8285], ["C", "2i", 0.2881, 0.8176, 0.5128], ["C", "2i", 0.297, 0.1994, 0.9174], ["C", "2i", 0.3331, 0.1234, 0.2595], ["C", "2i", 0.3407, 0.7167, 0.4789], ["C", "2i", 0.378, 0.6989, 0.0053], ["C", "2i", 0.3997, 0.6261, 0.0936], ["C", "2i", 0.4302, 0.3597, 0.824], ["C", "2i", 0.4677, 0.214, -0.0002], ["C", "2i", 0.4523, 0.8984, 0.8235], ["H", "2i", 0.127, 0.4137, 0.373], ["H", "2i", 0.1326, 1.0078, 0.5923], ["H", "2i", 0.1768, 0.0012, 0.0766], ["H", "2i", 0.2315, 0.9589, 0.276], ["H", "2i", 0.2314, 0.5536, 0.4914], ["H", "2i", 0.2793, 0.8524, 0.8175], ["H", "2i", 0.3913, 0.2901, 0.2614], ["H", "2i", 0.4061, 0.8822, 0.4823], ["H", "2i", 0.3702, 0.9838, 0.8188], ["H", "2i", 0.5011, 0.7008, 0.4213], ["N", "2i", 0.1604, 0.1104, 0.941], ["N", "2i", 0.4309, 0.1296, 0.0731], ["Cl", "2i", 0.0765, 0.2497, 0.729], ["Cl", "2i", 0.1694, 0.6795, 0.9059], ["Cl", "2i", 0.2148, 0.5176, 0.1021], ["Cl", "2i", 0.3998, 0.455, 0.7196]], "relaxed_in": "r²SCAN+rVV10", "starting_structure": "a measured one from the Crystallography Open Database"}, "values": {"band_gap_eV": 3.68, "gap_type": "direct", "valence_top_at": "Γ", "conduction_bottom_at": "Γ", "least_direct_gap_eV": 3.68, "band_gap_with_spin_orbit_eV": 3.68}, "ground_state": {"method": "r²SCAN+rVV10", "program": "dft", "energy_above_hull_meV_per_atom": 303, "band_gap_eV": 3.01, "magnetic_order": "none"}, "notes_on_the_results": {"notes": ["The valence bands are as high at the zone-boundary point k = (0.5, 0.5, 0.5), to within 0.01 eV.", "The conduction bands are as low at the zone-boundary point k = (0, 0.5, 0), to within 0.01 eV.", "Spin–orbit coupling doesn't change the gap in r²SCAN on this structure, and so is taken not to change HSE06's."]}, "run_times": {"this_property": ["HSE06 single point with band energies (68 atoms, 8 k-points, bands at 4 k-points): 62 s on 32 vCPUs (Intel Xeon).", "r²SCAN single point, 2 runs (68 atoms): 14 s (56 k-points) and 20 s (16 k-points) on 16 vCPUs.", "r²SCAN single point with band energies, 3 runs (68 atoms, 16 k-points): from 26 s (bands at 98 k-points) to 48 s (bands at 15 k-points) on 16 vCPUs, summing to 1.8 min.", "r²SCAN+SOC single point with band energies (68 atoms, 16 k-points, with a search for the band edges over many further k-points): 54 s on 16 vCPUs (Intel Xeon).", "Together these used 85 vCPU-minutes.", "Of these, the runs added for a study of the band edges with spin–orbit coupling (methods run: r²SCAN, r²SCAN+SOC) used 52 vCPU-minutes.", "A calculation may also rest on runs that weren't added for it."]}}